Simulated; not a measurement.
{"formula": "HfRuPtAl", "space_group": "I-4m2", "property": "plasma frequency and Fermi velocity", "method": {"name": "r²SCAN", "program": "The DFT code and BoltzTraP2 26.3.1", "known_error": "In our tests on 28 metals, its plasma frequencies missed the measured ones by 13% in the median and were mostly too high, most of all in the magnets Fe and FeSn, at 1.7 and 2.6 times the measured."}, "notes": ["BoltzTraP2 interpolated the bands from 301 irreducible k-points. The sums over the Fermi surface are at 300 K, without spin–orbit coupling. The plasma frequency is Drude's, unscreened. All electrons are taken to have one mean free path λ, which isn't calculated. Correlations that make electrons heavier are left out."], "caution": "Some of these results are doubtful; see the notes after them.", "values": {"plasma_frequency_eV": 4.94, "rms_fermi_velocity_1e5_m_per_s": 8.53, "resistivity_times_mean_free_path_1e-16_ohm_m2": 17.2, "lowest_plasma_frequency_eV": 1.0, "highest_plasma_frequency_eV": 8.45, "resistivity_times_mean_free_path_along_best_axis_1e-16_ohm_m2": 5.91, "resistivity_times_mean_free_path_along_worst_axis_1e-16_ohm_m2": 400}, "structure": {"cell": {"a": 4.251, "c": 6.939}, "sites": [["Hf", "2a", 0, 0, 0], ["Ru", "2c", 0, 0.5, 0.25], ["Pt", "2d", 0, 0.5, 0.75], ["Al", "2b", 0, 0, 0.5]], "relaxed_in": "r²SCAN", "starting_structure": "a calculated one from the Alexandria database"}, "ground_state": {"method": "r²SCAN", "program": "dft", "energy_above_hull_meV_per_atom": 66, "magnetic_order": "none"}, "notes_on_the_results": {"notes": ["The plasma frequency is 1.00 eV in the ab plane and 8.45 along c, with a root mean square of 4.94. On their own k-mesh, these sums have 0.20 states per eV and atom at the Fermi level.", "The resistivity times λ is 400 × 10⁻¹⁶ Ω m² in the ab plane and 5.91 along c, with a harmonic mean of 17.2.", "Its free electrons move almost only along one direction. Such a metal often opens a gap by a Peierls distortion, which needs a larger cell or less symmetry than the relaxation allows.", "The remaining notes are on the crystal's structure and ground state.", "The crystal's relaxation began in space group F-43m with 4 atoms in the primitive cell, and didn't keep that symmetry."]}, "run_times": {"this_property": ["r²SCAN single point with band energies, 3 runs (4 atoms, 9×9×9 k-mesh): from 17 s (bands at 114 k-points) to 32 s (bands at 320 k-points) on 4 vCPUs (Intel Xeon), summing to 70 s.", "BoltzTraP2, band interpolation and Boltzmann transport, 2 runs (4 atoms, 4 bands): 12 s (114 irreducible k-points) and 13 s (301 irreducible k-points) on 4 vCPUs (AMD EPYC).", "Together these used 6.3 vCPU-minutes."]}}